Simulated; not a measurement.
{"formula": "K2SnCl4·H2O", "space_group": "Pnma", "property": "electronic permittivity and Born charges", "method": {"name": "HSE06 perturbation theory, with the ions held, on the structure from r²SCAN", "program": "dft", "known_error": "In our tests of HSE06 on 19 crystals without moments, the electronic permittivity was typically 2% from the measured one, and at worst 35% too low, but no tested crystal was molecular or hydrogen-bonded."}, "notes": ["The indices and the reflectance, at normal incidence, hold well below the gap and above the vibrations, and the polarisability is by Clausius and Mossotti's relation. A single permittivity is a mean over directions, and the single index and the reflectance follow from the mean electronic permittivity. The principal indices are listed lowest first, and the birefringence is their spread.", "Tensors have x along a and y in the plane of a and b, and a Born tensor is that of the atom at its site's listed position, with a row for each direction of the field. An element's sites are numbered in the structure's order.", "The structure's stability wasn't tested in HSE06.", "The values leave out spin–orbit coupling.", "The remaining notes are on the crystal's structure and ground state.", "The gap in r²SCAN is typically 20 to 30% too narrow, by our tests."], "values": {"electronic_permittivity": 2.84, "refractive_index": 1.69, "principal_refractive_indices": [1.631, 1.712, 1.715], "birefringence": 0.084, "reflectance_below_the_gap": 0.065, "electronic_polarisability_Å3_per_formula_unit": 20.7, "electronic_permittivity_tensor": [[2.93, 0, 0], [0, 2.94, 0], [0, 0, 2.66]], "born_charges_e": [{"site": "K", "mean": 1.22, "tensor": [[1.22, 0.01, -0.18], [-0.04, 1.23, -0.03], [-0.14, 0.01, 1.2]]}, {"site": "Sn", "mean": 2.74, "tensor": [[2.92, 0, -0.09], [0, 3.17, 0], [-0.19, 0, 2.11]]}, {"site": "O", "mean": -1.1, "tensor": [[-1.24, 0, 0.17], [0, -0.94, 0], [0.15, 0, -1.12]]}, {"site": "H1", "mean": 0.5, "tensor": [[0.4, 0, -0.06], [0, 0.46, 0], [-0.1, 0, 0.64]]}, {"site": "H2", "mean": 0.6, "tensor": [[0.98, 0, 0.11], [0, 0.39, 0], [0.03, 0, 0.42]]}, {"site": "Cl1", "mean": -1.34, "tensor": [[-1.93, 0, 0.12], [0, -1.05, 0], [0.26, 0, -1.05]]}, {"site": "Cl2", "mean": -1.22, "tensor": [[-2.0, 0, -0.5], [0, -0.81, 0], [-0.36, 0, -0.87]]}, {"site": "Cl3", "mean": -1.3, "tensor": [[-0.79, 0.13, -0.27], [0.1, -1.84, 0.58], [-0.18, 0.26, -1.27]]}]}, "structure": {"cell": {"a": 11.996, "b": 9.142, "c": 8.309}, "sites": [["K", "8d", 0.1856, 0.0189, 0.1411], ["Sn", "4c", 0.012, 0.25, 0.4923], ["O", "4c", 0.0434, 0.25, 0.0568], ["H", "4c", 0.0482, 0.25, 0.9405], ["H", "4c", 0.4639, 0.25, 0.4201], ["Cl", "4c", 0.27, 0.25, 0.4088], ["Cl", "4c", 0.3068, 0.25, 0.9024], ["Cl", "8d", 0.0564, 0.0544, 0.7062]], "relaxed_in": "r²SCAN", "starting_structure": "a measured one from the Crystallography Open Database"}, "ground_state": {"method": "r²SCAN", "program": "dft", "energy_above_hull_meV_per_atom": 0, "magnetic_order": "none"}, "run_times": {"this_property": ["HSE06 single point (40 atoms, 4 k-points): 27 s on 16 vCPUs (AMD EPYC).", "HSE06 DFPT permittivity and Born charges with their ground state (40 atoms, 4 k-points, further k-points of its own for the field's response): 2.3 min on 32 vCPUs (Intel Xeon).", "Together these used 82 vCPU-minutes."]}}